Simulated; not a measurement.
{"formula": "Fr2YbF6", "space_group": "P-62m", "property": "Bader charges", "method": {"name": "r²SCAN, with Bader's analysis of the density", "program": "our DFT code", "known_error": "In our tests on over 100 crystals, our DFT code's and VASP's mean charges of an element differed by 0.01 e in the median, and by about 0.3 e at most, in perchlorates, where our DFT code's match a calculation with all the electrons."}, "notes": ["Sites are numbered by element in the order of the structure's list, and are given only where an element's atoms differ by 0.05 e or more.", "A range is over the atoms of one site, which the magnetic order or its distortion makes unlike.", "A Bader charge is not an oxidation state: in a salt it's usually smaller, and in an alloy it also counts how the atoms share the space.", "Our own script averages the atoms' charges, and gives any maximum of the density on a bond between two like atoms of a non-metal or metalloid to those atoms.", "Electrons between the atoms, as in an electride, count as an atom's unless the density has a maximum there.", "The values leave out spin–orbit coupling.", "The remaining notes are on the crystal's structure and ground state.", "Nearly all the compounds of Fr from which the hull is built are copies of like elements' compounds, so a missing competing phase is likelier than usual.", "r²SCAN binds trivalent Yb too weakly, by about 0.6 eV for each Yb atom beyond its usual error, and divalent YbCl₂ by 0.4, in our tests against measurement. It also puts Yb's filled 4f levels too high, which narrows the gap of a compound of divalent Yb or closes it.", "r²SCAN can give a metal moments that are too large, or that the real one lacks, and can choose the wrong order."], "caution": "The crystal's structure or ground state is in some doubt; see the notes after the results.", "values": {"mean_charges_e": {"Fr": 0.94, "Yb": 2.47, "F": -0.73}, "charges_of_unlike_sites_e": {"F1": {"from": -0.77, "to": -0.62}, "F2": {"from": -0.78, "to": -0.71}}, "mean_basin_volumes_Å3": {"Fr": 35.6, "Yb": 11.3, "F": 14.3}}, "structure": {"cell": {"a": 7.245, "c": 3.71}, "sites": [["Fr", "2c", "1/3", "2/3", 0], ["Yb", "1b", 0, 0, 0.5], ["F", "3f", 0.1993, 0, 0], ["F", "3g", 0.7025, 0, 0.5]], "relaxed_in": "r²SCAN", "starting_structure": "a guess, made by putting other elements into another crystal's structure, with its cell estimated from like compounds, by learned potentials and a fit to DFT's volumes"}, "ground_state": {"method": "r²SCAN", "program": "our DFT code", "energy_above_hull_meV_per_atom": 73, "magnetic_order": "antiferromagnetic", "kind_of_order_is_decided_in_this_method": false}, "notes_on_the_results": {"notes": ["The remaining notes are on the crystal's structure and ground state.", "The magnetic order is undecided, since the lowest states are too close to rank with confidence.", "A distortion to a lower symmetry strains the crystal by up to 0.9% and shifts atoms by up to 0.09 Å, which is averaged out in the structure that is given.", "With an open 4f shell on Yb, the crystal may really have a gap: in our tests r²SCAN left none in NaYbS₂, to which HSE06 gave 2.2 eV."]}, "run_times": {"this_property": ["Our DFT code, r²SCAN single point with Bader charges (18 atoms, 312 k-points, spin-polarised): 6.1 min on 16 vCPUs (Intel Xeon)."]}}